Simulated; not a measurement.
{"material": "amorphous Al₆₉Hf₃₁ oxide", "family": "amorphous high-κ oxides", "design": {"base": "Al", "second": "Hf", "second_percent": 31, "third": null, "third_percent": 0, "fourth": null, "fourth_percent": 0, "nitrogen": 0}, "nominal_atomic_percent": {"Al": 25.99, "Hf": 11.68, "O": 62.34}, "method": "One cell of this glass, which learned potentials quenched from the melt and DFT then relaxed. One cell's values scatter about the glass's. Springs kept the hot anions from pairing. So fast a quench leaves more disorder than a real glass has, and the composition may really crystallise or unmix. VASP then calculated the cells in r²SCAN+rVV10 at one k-point, without spin. A cell counts as relaxed if no force is over 0.15 eV/Å. A learned potential proposes how the ions follow a strain or a field, and directions in which it slides are pinned. That can leave one cell's modulus a fifth too high. The moduli are Voigt's averages, an upper bound. Neighbours are counted within 1.32 times the cation's usual distance to its three nearest anions, and their means are over the cations. The mean bond length averages each kind of bond's median. The formation energy is from the elements' crystals and molecules, whose runs had their own cutoff and k-meshes, with no correction. The electrons' responses are plain r²SCAN's. The spectrum is of independent electrons on a finer mesh, with the empty bands raised by HSE06's shift. Tauc's line is fitted where α is 30,000 to 200,000 per cm, and no gap is given where it ends well below the cells' lowest transitions. The index is at 633 nm, from ε∞ in a finite field, with that spectrum's dispersion.", "check_against_measurements": {"summary": "Against measurements on dense films and bulk glasses of oxides and oxynitrides, this method's mean error, and its root-mean-square error in a change, were: density 1% low and 5% (45 cases); Young's modulus 18% low and 21% (29 cases); index 1% high and 3% (34 cases); dielectric constant κ 3% low and 37% (76 cases); Tauc gap 13% low and 23% (31 cases, and 1 with no value). Over amorphous materials of all sorts, they were 1% high and 2% for 50 bond lengths, and 1% high and 13% for 53 coordination numbers. No formation energy or thermal conductivity was compared.", "properties": {"density": {"bar": "met", "least_change_taken_as_resolved": "12%"}, "Young's modulus": {"bar": "missed, with an error in a change of 21% (23% among films), against a bar of 11% and 64% for predicting no change", "least_change_taken_as_resolved": "26%"}, "refractive index": {"bar": "missed, with an error in a change of 4.1% among films, against a bar of 3.5% and 19% for predicting no change", "least_change_taken_as_resolved": "7%"}, "dielectric constant κ": {"bar": "missed, with an error in a change of 37% (45% among films), against a bar of 15% and 90% for predicting no change", "least_change_taken_as_resolved": "57%"}, "Tauc gap": {"bar": "missed, with an error in a change of 23%, against a bar of 9% and 39% for predicting no change", "least_change_taken_as_resolved": "26%"}, "mean bond length": {"bar": "missed, with an error in a change of 2.7% among films, against a bar of 2% and 22% for predicting no change", "least_change_taken_as_resolved": "4%"}, "mean coordination number": {"bar": "missed, with an error in a change of 13% (15% among films), against a bar of 10% and 69% for predicting no change", "least_change_taken_as_resolved": "17%"}}}, "atoms_in_the_cell": {"Al": 26, "Hf": 12, "O": 63}, "density_g_per_cm3": 5.64, "youngs_modulus_gpa": 175.485, "mean_coordination": 5.132, "mean_bond_length_angstrom": 1.917, "formation_energy_ev_per_atom": -3.403, "static_dielectric_constant": 12.055, "refractive_index": 1.837, "tauc_gap_ev": 6.066, "bulk_modulus_gpa": 134.962, "shear_modulus_gpa": 68.373, "electronic_dielectric_constant": 3.308, "hse06_gap_between_levels_at_gamma_ev": 5.751, "failures": [], "structure_from_the_learned_potential": {"cubic_cell_side_angstrom": 10.444, "positions_angstrom": {"Al": [[2.806, 6.065, 10.414], [9.42, 4.479, 0.689], [1.772, 1.242, 0.649], [7.905, 0.277, 2.723], [4.47, 3.252, 3.088], [5.8, 8.545, 6.978], [2.502, 5.296, 4.326], [2.44, 8.24, 9.01], [10.195, 9.443, 1.363], [3.724, 7.217, 6.024], [7.378, 3.509, 2.437], [9.519, 4.817, 8.534], [5.282, 6.8, 3.547], [8.198, 9.228, 5.663], [4.869, 0.765, 1.488], [8.029, 7.642, 3.059], [8.837, 6.755, 6.629], [10.197, 7.433, 9.497], [1.677, 3.73, 1.792], [7.206, 0.418, 7.571], [7.386, 4.973, 4.961], [0.81, 6.771, 2.151], [1.308, 3.45, 6.363], [1.345, 5.996, 7.234], [4.523, 0.003, 9.384], [9.942, 4.503, 4.047]], "Hf": [[9.978, 10.351, 8.688], [3.741, 8.645, 1.902], [4.839, 2.592, 6.535], [7.093, 8.628, 10.37], [7.411, 2.332, 9.933], [4.156, 3.007, 9.864], [6.022, 5.655, 0.816], [0.812, 8.411, 4.509], [5.972, 5.32, 8.003], [2.513, 0.479, 7.018], [0.515, 1.212, 3.922], [5.118, 10.336, 4.424]], "O": [[0.327, 0.285, 0.234], [6.632, 10.122, 5.977], [8.853, 10.333, 6.945], [3.086, 7.811, 0.134], [8.419, 9.697, 1.341], [0.816, 8.761, 8.726], [4.389, 3.996, 7.986], [9.656, 8.138, 5.627], [4.616, 6.652, 1.921], [2.148, 2.958, 0.139], [3.738, 0.027, 2.867], [4.549, 8.688, 5.701], [2.635, 2.374, 6.28], [6.057, 9.595, 8.465], [10.19, 6.63, 7.771], [9.766, 7.419, 2.981], [9.128, 3.436, 9.68], [7.2, 7.365, 1.501], [6.239, 4.021, 9.768], [2.223, 6.446, 8.733], [8.116, 0.641, 9.207], [0.509, 4.291, 7.655], [2.132, 7.808, 2.941], [2.217, 4.957, 6.03], [7.849, 4.809, 1.324], [6.193, 0.639, 2.783], [8.013, 5.391, 7.783], [5.195, 8.532, 3.345], [5.554, 1.368, 10.22], [0.864, 1.113, 7.944], [3.224, 0.258, 0.363], [7.88, 9.217, 3.881], [4.143, 5.001, 10.439], [1.969, 7.46, 6.124], [5.802, 4.321, 2.646], [9.867, 5.764, 10.046], [4.994, 2.381, 4.497], [7.385, 7.796, 6.58], [5.306, 9.497, 0.609], [9.056, 5.495, 5.387], [9.078, 1.18, 3.655], [6.126, 4.488, 6.087], [6.518, 2.037, 7.618], [2.879, 4.032, 3.178], [3.804, 1.499, 8.466], [8.212, 3.828, 3.902], [8.81, 8.517, 9.341], [7.749, 2.125, 1.434], [3.413, 9.447, 8.276], [10.317, 4.071, 2.154], [0.372, 3.131, 4.883], [4.334, 2.462, 1.551], [6.954, 6.46, 4.012], [0.363, 7.892, 0.733], [0.441, 9.815, 2.96], [1.708, 5.516, 1.204], [1.363, 10.262, 5.319], [6.319, 6.816, 9.617], [4.866, 6.918, 7.359], [0.885, 5.76, 3.827], [4.017, 6.185, 4.605], [1.424, 1.914, 2.285], [4.314, 0.639, 6.116]]}}, "structure_relaxed_by_dft": {"cubic_cell_side_angstrom": 10.428, "positions_angstrom": {"Al": [[2.798, 6.049, 10.396], [9.413, 4.461, 0.688], [1.765, 1.24, 0.648], [7.891, 0.318, 2.689], [4.458, 3.249, 3.077], [5.779, 8.547, 6.961], [2.49, 5.291, 4.324], [2.445, 8.224, 8.996], [10.175, 9.425, 1.359], [3.708, 7.206, 6.025], [7.37, 3.486, 2.439], [9.501, 4.813, 8.52], [5.276, 6.788, 3.556], [8.186, 9.228, 5.635], [4.849, 0.76, 1.486], [8.009, 7.646, 3.043], [8.816, 6.754, 6.62], [10.191, 7.421, 9.477], [1.673, 3.72, 1.795], [7.205, 0.425, 7.558], [7.377, 4.965, 4.959], [0.805, 6.758, 2.145], [1.309, 3.42, 6.376], [1.337, 5.977, 7.22], [4.52, 0.005, 9.373], [9.926, 4.488, 4.053]], "Hf": [[9.972, 10.338, 8.664], [3.744, 8.613, 1.902], [4.841, 2.602, 6.526], [7.085, 8.622, 10.336], [7.394, 2.323, 9.91], [4.138, 2.999, 9.848], [6.021, 5.647, 0.824], [0.808, 8.392, 4.495], [5.956, 5.32, 8.011], [2.528, 0.463, 6.996], [0.515, 1.204, 3.925], [5.11, 10.327, 4.412]], "O": [[0.321, 0.286, 0.228], [6.62, 10.115, 5.967], [8.846, 10.325, 6.926], [3.094, 7.791, 0.131], [8.404, 9.683, 1.331], [0.825, 8.751, 8.694], [4.375, 3.995, 7.976], [9.635, 8.128, 5.615], [4.611, 6.636, 1.93], [2.134, 2.956, 0.133], [3.724, 0.018, 2.86], [4.511, 8.691, 5.697], [2.654, 2.368, 6.278], [6.05, 9.59, 8.45], [10.168, 6.616, 7.759], [9.744, 7.411, 2.96], [9.114, 3.425, 9.662], [7.187, 7.353, 1.489], [6.228, 4.013, 9.759], [2.205, 6.433, 8.725], [8.103, 0.621, 9.202], [0.509, 4.279, 7.655], [2.129, 7.789, 2.937], [2.206, 4.938, 6.023], [7.843, 4.782, 1.323], [6.172, 0.645, 2.768], [7.992, 5.383, 7.776], [5.199, 8.518, 3.352], [5.548, 1.364, 10.213], [0.872, 1.123, 7.908], [3.216, 0.264, 0.357], [7.861, 9.22, 3.861], [4.146, 5.001, 10.418], [1.953, 7.442, 6.118], [5.796, 4.311, 2.638], [9.842, 5.758, 10.034], [4.981, 2.377, 4.483], [7.365, 7.796, 6.565], [5.297, 9.477, 0.602], [9.045, 5.485, 5.387], [9.058, 1.176, 3.675], [6.108, 4.487, 6.079], [6.521, 2.046, 7.636], [2.869, 4.028, 3.175], [3.803, 1.493, 8.456], [8.2, 3.815, 3.903], [8.806, 8.504, 9.316], [7.754, 2.096, 1.439], [3.423, 9.427, 8.268], [10.302, 4.06, 2.16], [0.377, 3.117, 4.885], [4.315, 2.462, 1.542], [6.95, 6.448, 3.999], [0.378, 7.887, 0.721], [0.436, 9.801, 2.951], [1.703, 5.501, 1.204], [1.379, 10.245, 5.302], [6.309, 6.809, 9.598], [4.853, 6.92, 7.354], [0.874, 5.755, 3.825], [4.002, 6.181, 4.606], [1.418, 1.911, 2.281], [4.332, 0.646, 6.119]]}}, "run_times": ["melt and quench on the learned potential PET-MAD-S 1.6 (with VASP's single points, to correct its pressure), 6 runs (98 to 101 atoms): 2,748 to 7,557 s each on 4 vCPUs (AMD EPYC, Intel Xeon).", "r²SCAN+rVV10 relaxation in VASP, 6 runs (98 to 101 atoms): 226 to 454 s each on 16 vCPUs (AMD EPYC, Intel Xeon).", "r²SCAN response to a field in VASP, 4 runs (98 to 101 atoms): 1,111 to 1,582 s each on 16 vCPUs (AMD EPYC).", "r²SCAN+rVV10 force constants in VASP, 4 runs (98 to 101 atoms): 453 to 739 s each on 16 vCPUs (AMD EPYC, Intel Xeon).", "r²SCAN+rVV10 elastic constants in VASP, 6 runs (98 to 101 atoms): 633 to 1,198 s each on 16 vCPUs (AMD EPYC, Intel Xeon).", "HSE06 levels in VASP, 4 runs (98 to 101 atoms): 102 to 175 s each on 16 vCPUs (AMD EPYC, Intel Xeon).", "r²SCAN optical spectrum in VASP, 4 runs (98 to 101 atoms): 347 to 877 s each on 16 vCPUs (AMD EPYC)."]}